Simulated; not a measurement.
{"formula": "Ga2Si2O7", "space_group": "P2_1/c", "property": "orbital make-up of the electronic states", "method": {"name": "r²SCAN, with Löwdin's projections of the states", "program": "our DFT code", "known_error": "In our tests on 61 crystals, our DFT code and VASP agreed within 0.05 eV on a centre and 1 point on a share nine times in ten, but another choice of orbitals often changes a share by 10 to 60% of itself, and typically moves a centre by 0.1 eV, or by 0.3 for an early metal's d and 0.7 for a metal's p."}, "notes": ["Our DFT code projects the states on free atoms' orbitals, made orthogonal by Löwdin's method, and our own script averages over energy, so counts and shares are approximate.", "A shell's centre is the mean energy of the middle 80% of its filled states, over all its element's atoms, and its marks are the means around their 10% and 90% points. Its count includes its share of the bonds, so a formally empty shell has one too.", "What a shell has below the lowest energy that is counted, as in the 2s bands of N, O and F, is left out, so its count can be short.", "Energies are from the valence-band top, and states are counted down to −12 eV, or −17 for Ga 4s. A shell may have gaps between its marks, so its centre is a mean and needn't be a level. Weight in a distant band can pull a mark far out, and the centre too.", "The shares of the highest filled and the lowest empty state are means over any states that are degenerate with them. Those within 0.3 eV can differ, since a flatter band nearby can outweigh that state.", "The remaining notes are on the crystal's structure and ground state.", "The gap in r²SCAN is typically 20 to 30% too narrow, by our tests."], "caution": "Some of these results are doubtful; see the notes after them.", "values": {"filled_shells": {"Ga 4s": {"electrons_per_atom": 0.5, "centre_eV": -6.04, "lower_mark_eV": -7.4, "upper_mark_eV": -3.6}, "Ga 4p": {"electrons_per_atom": 0.7, "centre_eV": -3.79, "lower_mark_eV": -5.9, "upper_mark_eV": -1.8}, "Si 3p": {"electrons_per_atom": 0.9, "centre_eV": -4.28, "lower_mark_eV": -6.8, "upper_mark_eV": -1.8}, "O 2p": {"electrons_per_atom": 5.1, "centre_eV": -2.59, "lower_mark_eV": -6.2, "upper_mark_eV": -0.4}}, "shares_within_0.3_eV_of_the_valence_band_top_percent": {"O 2p": 97, "Si 3p": 1, "Ga 4p": 1, "the rest": 2}, "shares_within_0.3_eV_of_the_conduction_band_bottom_percent": {"Ga 4s": 46, "O 2p": 6, "Ga 4p": 3, "Si 3p": 1, "the rest": 43}, "shares_of_the_highest_filled_state_percent": {"O 2p": 97, "Ga 4p": 1, "Si 3p": 1, "the rest": 2}, "shares_of_the_lowest_empty_state_percent": {"Ga 4s": 49, "O 2p": 3, "Ga 4p": 1, "Si 3p": 1, "the rest": 46}}, "structure": {"cell": {"a": 4.739, "b": 9.414, "c": 5.525, "beta": 102.29}, "sites": [["Ga", "4e", 0.3487, 0.1823, 0.6462], ["Si", "4e", 0.1519, 0.6014, 0.332], ["O", "2a", 0, 0, 0], ["O", "4e", 0.103, 0.2091, 0.3102], ["O", "4e", 0.2991, 0.5085, 0.1505], ["O", "4e", 0.4043, 0.7018, 0.5019]], "relaxed_in": "r²SCAN", "starting_structure": "a calculated one from the Alexandria database"}, "ground_state": {"method": "r²SCAN", "program": "our DFT code", "energy_above_hull_meV_per_atom": 32, "magnetic_order": "none"}, "notes_on_the_results": {"notes": ["The rest of the states lies in shells that aren't named, such as most elements' outer s, or in no orbital, as between the atoms. At the conduction-band bottom it is so large that the named shells are a poor description.", "The remaining notes are on the crystal's structure and ground state.", "Learned potentials relaxed some other structures of this formula and put them higher, and DFT didn't calculate them, so one may still be lower."]}, "run_times": {"this_property": ["Our DFT code, r²SCAN single point with density of states (22 atoms, 90 k-points, 792-point k-mesh for the density of states): 25 s on 16 vCPUs (AMD EPYC)."]}}